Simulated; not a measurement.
{"material": "WTeSe on WS₂", "family": "stacked monolayers of transition-metal dichalcogenides", "design": {"first": "WS2", "second": "WTeSe"}, "what": "The band offsets of one monolayer on another. The barrier for an electron is the second sheet's conduction edge less the first's, and for a hole the first's valence edge less the second's. Where a sheet's two faces are of different elements, the one named last faces the other sheet. A polar sheet's free structure may be given either way up. No sheet's stability was tested. Structures are Cartesian, in Å.", "method": "Each free sheet is relaxed in r²SCAN+rVV10 within its structure type, after a rough relaxation in PBEsol. Its band edges against the vacuum are HSE06's, with r²SCAN's shift by spin–orbit coupling. A slightly strained common cell, relaxed in r²SCAN+rVV10, adds the dipole that joining makes. It stands for a twisted or incommensurate stack, on which the spacing and binding depend. The sheets' mixing of states and screening of each other are left out, as are excitons, and an alloy is one ordered cell. All is in VASP, without spin polarisation.", "check_against_measurements": {"summary": "Five measured barriers for electrons, all between dichalcogenides of Mo, W or Pt, were missed by 0.07 eV on average, and the difference between two that share a sheet by 0.13 eV, against 0.29 for predicting no change. Three are differences of excitons' energies that neglect their binding, so are probably too small (Baranowski 2017, Catanzaro 2023, Zhao 2024), one is converted from a valence offset (Li 2021, with Goryca 2019's gaps), and the only one from tunnelling spectra was missed by 0.26 eV (Zhang 2025). No polar sheet, no sheet of Zr, Hf or Pd, and no gap or binding energy was checked.", "properties": {"barrier for electrons": {"bar": "missed, with only five measured junctions and four independent changes, where it asks for six of each (their error in a change was 0.13 eV, against 0.29 for predicting none)", "least_change_taken_as_resolved": "0.3 eV"}}, "failed": {"barrier for holes": "an error in a change of 1.12 eV, against a bar of 0.35 and 1.07 for predicting no change, mostly through three doubtful measurements among nine"}}, "caution": "Some of these results are doubtful; see the notes after them.", "first": {"name": "WS2", "formula": "WS2", "structure_type": "trigonal prisms, like MoS₂", "edges_against_the_facing_vacuum_eV": {"r2SCAN": {"valence": -5.894, "conduction": -3.929}, "HSE06": {"valence": -6.093, "conduction": -3.777}, "HSE06_with_spin_orbit_shift": {"valence": -5.878, "conduction": -3.834}}, "edges_in_this_cell's_zone": ["K", "K"], "gap_eV": 2.044, "least_direct_gap_eV": 2.044, "vacuum_rise_from_far_to_facing_side_eV": -0.0, "before_relaxing": {"symbols": ["S", "W", "S"], "cell": [[3.1702, 0.0, 0.0], [-1.5851, 2.745474, 0.0], [0.0, 0.0, 17.166287]], "positions": [[0.0, 1.830316, 7.0], [0.0, 0.0, 8.583144], [0.0, 1.830316, 10.166287]]}, "relaxed": {"symbols": ["S", "W", "S"], "cell": [[3.173337, 0.0, 0.0], [-1.586668, 2.74819, 0.0], [0.0, 0.0, 17.126216]], "positions": [[-0.0, 1.832127, 7.0], [-0.0, 0.0, 8.563108], [-0.0, 1.832127, 10.126216]]}}, "second": {"name": "WTeSe", "formula": "WTeSe", "structure_type": "trigonal prisms, like MoS₂", "edges_against_the_facing_vacuum_eV": {"r2SCAN": {"valence": -5.487, "conduction": -4.011}, "HSE06": {"valence": -5.675, "conduction": -3.876}, "HSE06_with_spin_orbit_shift": {"valence": -5.42, "conduction": -3.926}}, "edges_in_this_cell's_zone": ["K", "K"], "gap_eV": 1.493, "least_direct_gap_eV": 1.493, "vacuum_rise_from_far_to_facing_side_eV": 0.772, "before_relaxing": {"symbols": ["Se", "W", "Te"], "cell": [[3.3667, 0.0, 0.0], [-1.68335, 2.915648, 0.0], [0.0, 0.0, 17.626594]], "positions": [[-0.0, 1.943765, 7.0], [0.0, 0.0, 8.681272], [-0.0, 1.943765, 10.626594]]}, "relaxed": {"symbols": ["Se", "W", "Te"], "cell": [[3.420132, 0.0, 0.0], [-1.710066, 2.961921, 0.0], [0.0, 0.0, 17.471381]], "positions": [[-0.0, 1.974614, 7.0], [-0.0, 0.0, 8.614194], [-0.0, 1.974614, 10.471381]]}}, "alignment": "type I, with both carriers lowest in WTeSe", "barriers_from_first_into_second_eV": {"electron": -0.1, "hole": -0.451}, "stack": {"principal_strains": [[-0.0055, -0.0055], [0.0056, 0.0056]], "spacing_A": 3.474, "rigid_binding_meV_per_A2": 17.75, "rise_of_second_sheet_by_the_dipole_eV": -0.008, "before_relaxing": {"symbols": ["S", "W", "S", "S", "W", "S", "S", "W", "S", "S", "W", "S", "S", "W", "S", "S", "W", "S", "S", "W", "S", "S", "W", "S", "S", "W", "S", "S", "W", "S", "S", "W", "S", "S", "W", "S", "S", "W", "S", "S", "W", "S", "S", "W", "S", "S", "W", "S", "S", "W", "S", "S", "W", "S", "S", "W", "S", "Se", "W", "Te", "Se", "W", "Te", "Se", "W", "Te", "Se", "W", "Te", "Se", "W", "Te", "Se", "W", "Te", "Se", "W", "Te", "Se", "W", "Te", "Se", "W", "Te", "Se", "W", "Te", "Se", "W", "Te", "Se", "W", "Te", "Se", "W", "Te", "Se", "W", "Te", "Se", "W", "Te", "Se", "W", "Te"], "cell": [[13.756599, 0.0, 0.0], [6.878299, 11.913566, 0.0], [0.0, 0.0, 23.936597]], "positions": [[12.308536, 3.344159, 7.0], [14.118615, 3.135149, 8.563108], [12.308536, 3.344159, 10.126216], [9.41241, 2.090099, 7.0], [11.222489, 1.881089, 8.563108], [9.41241, 2.090099, 10.126216], [6.516283, 0.836039, 7.0], [8.326363, 0.62703, 8.563108], [6.516283, 0.836039, 10.126216], [15.566677, 7.733367, 7.0], [17.376757, 7.524357, 8.563108], [15.566677, 7.733367, 10.126216], [12.670551, 6.479307, 7.0], [14.48063, 6.270298, 8.563108], [12.670551, 6.479307, 10.126216], [9.774425, 5.225248, 7.0], [11.584504, 5.016238, 8.563108], [9.774425, 5.225248, 10.126216], [6.878299, 3.971188, 7.0], [8.688378, 3.762179, 8.563108], [6.878299, 3.971188, 10.126216], [3.982173, 2.717129, 7.0], [5.792252, 2.508119, 8.563108], [3.982173, 2.717129, 10.126216], [1.086047, 1.463069, 7.0], [2.896126, 1.25406, 8.563108], [1.086047, 1.463069, 10.126216], [11.94652, 0.20901, 7.0], [0.0, 0.0, 8.563108], [11.94652, 0.20901, 10.126216], [15.928693, 10.868516, 7.0], [17.738772, 10.659506, 8.563108], [15.928693, 10.868516, 10.126216], [13.032567, 9.614456, 7.0], [14.842646, 9.405447, 8.563108], [13.032567, 9.614456, 10.126216], [10.136441, 8.360397, 7.0], [11.94652, 8.151387, 8.563108], [10.136441, 8.360397, 10.126216], [7.240315, 7.106337, 7.0], [9.050394, 6.897328, 8.563108], [7.240315, 7.106337, 10.126216], [4.344189, 5.852278, 7.0], [6.154268, 5.643268, 8.563108], [4.344189, 5.852278, 10.126216], [15.204662, 4.598218, 7.0], [3.258142, 4.389208, 8.563108], [15.204662, 4.598218, 10.126216], [10.498456, 11.495546, 7.0], [12.308536, 11.286536, 8.563108], [10.498456, 11.495546, 10.126216], [7.60233, 10.241486, 7.0], [9.41241, 10.032476, 8.563108], [7.60233, 10.241486, 10.126216], [18.462803, 8.987427, 7.0], [6.516283, 8.778417, 8.563108], [18.462803, 8.987427, 10.126216], [7.188299, 8.112377, 13.465216], [5.468724, 9.105174, 15.07941], [7.188299, 8.112377, 16.936597], [10.627449, 8.112377, 13.465216], [8.907874, 9.105174, 15.07941], [10.627449, 8.112377, 16.936597], [14.066599, 8.112377, 13.465216], [12.347024, 9.105174, 15.07941], [14.066599, 8.112377, 16.936597], [17.505749, 8.112377, 13.465216], [15.786174, 9.105174, 15.07941], [17.505749, 8.112377, 16.936597], [5.468724, 5.133986, 13.465216], [3.74915, 6.126783, 15.07941], [5.468724, 5.133986, 16.936597], [8.907874, 5.133986, 13.465216], [7.188299, 6.126783, 15.07941], [8.907874, 5.133986, 16.936597], [12.347024, 5.133986, 13.465216], [10.627449, 6.126783, 15.07941], [12.347024, 5.133986, 16.936597], [15.786174, 5.133986, 13.465216], [14.066599, 6.126783, 15.07941], [15.786174, 5.133986, 16.936597], [3.74915, 2.155594, 13.465216], [2.029575, 3.148391, 15.07941], [3.74915, 2.155594, 16.936597], [7.1883, 2.155594, 13.465216], [5.468725, 3.148391, 15.07941], [7.1883, 2.155594, 16.936597], [10.627449, 2.155594, 13.465216], [8.907874, 3.148391, 15.07941], [10.627449, 2.155594, 16.936597], [14.066599, 2.155594, 13.465216], [12.347024, 3.148391, 15.07941], [14.066599, 2.155594, 16.936597], [8.907874, 11.090769, 13.465216], [0.31, 0.17, 15.07941], [8.907874, 11.090769, 16.936597], [12.347024, 11.090769, 13.465216], [3.74915, 0.17, 15.07941], [12.347024, 11.090769, 16.936597], [15.786174, 11.090769, 13.465216], [7.1883, 0.17, 15.07941], [15.786174, 11.090769, 16.936597], [19.225323, 11.090769, 13.465216], [10.627449, 0.17, 15.07941], [19.225323, 11.090769, 16.936597]]}, "relaxed": {"symbols": ["S", "W", "S", "S", "W", "S", "S", "W", "S", "S", "W", "S", "S", "W", "S", "S", "W", "S", "S", "W", "S", "S", "W", "S", "S", "W", "S", "S", "W", "S", "S", "W", "S", "S", "W", "S", "S", "W", "S", "S", "W", "S", "S", "W", "S", "S", "W", "S", "S", "W", "S", "S", "W", "S", "S", "W", "S", "Se", "W", "Te", "Se", "W", "Te", "Se", "W", "Te", "Se", "W", "Te", "Se", "W", "Te", "Se", "W", "Te", "Se", "W", "Te", "Se", "W", "Te", "Se", "W", "Te", "Se", "W", "Te", "Se", "W", "Te", "Se", "W", "Te", "Se", "W", "Te", "Se", "W", "Te", "Se", "W", "Te", "Se", "W", "Te"], "cell": [[13.756599, 0.0, 0.0], [6.878299, 11.913566, 0.0], [0.0, 0.0, 24.074346]], "positions": [[12.308485, 3.3437, 7.001696], [14.118277, 3.13381, 8.570616], [12.308826, 3.343467, 10.144432], [9.412619, 2.090759, 7.000602], [11.221712, 1.882134, 8.571155], [9.409892, 2.09003, 10.14141], [6.517341, 0.83603, 7.000838], [8.325835, 0.627099, 8.570791], [6.515083, 0.834508, 10.142971], [15.566801, 7.732495, 7.001447], [17.377363, 7.524741, 8.571601], [15.568416, 7.731693, 10.142457], [12.670134, 6.479925, 7.001361], [14.480203, 6.270543, 8.571514], [12.669493, 6.481804, 10.141966], [9.774391, 5.226002, 7.00034], [11.585645, 5.016316, 8.571209], [9.778529, 5.224887, 10.138779], [6.878545, 3.97115, 7.001217], [8.688258, 3.762478, 8.571232], [6.878689, 3.971838, 10.143765], [3.98281, 2.716822, 7.0], [5.793453, 2.508418, 8.571057], [3.983874, 2.721111, 10.13573], [1.086998, 1.462451, 7.000957], [2.897435, 1.254166, 8.570651], [1.08969, 1.460699, 10.1395], [11.946782, 0.209911, 7.001019], [4.8e-05, -0.000257, 8.571173], [11.945373, 0.213726, 10.140098], [15.928328, 10.86844, 7.000531], [17.740158, 10.659902, 8.570084], [15.930174, 10.867153, 10.133611], [13.033537, 9.614773, 7.001486], [14.842775, 9.404078, 8.570693], [13.033639, 9.614985, 10.142912], [10.136874, 8.36003, 7.000749], [11.946907, 8.152263, 8.570914], [10.133948, 8.362285, 10.135354], [7.239992, 7.106169, 7.000428], [9.050608, 6.896814, 8.570111], [7.240524, 7.102161, 10.139957], [4.343792, 5.851757, 7.000784], [6.15389, 5.642453, 8.57089], [4.343107, 5.854452, 10.142708], [15.205004, 4.598821, 7.000995], [3.257945, 4.390296, 8.570363], [15.202224, 4.595158, 10.137487], [10.498336, 11.49619, 7.001615], [12.30893, 11.286505, 8.571616], [10.500366, 11.496045, 10.143619], [7.601858, 10.241249, 7.001279], [9.411712, 10.033765, 8.570897], [7.600065, 10.239993, 10.142558], [18.463732, 8.987589, 7.001454], [6.516817, 8.777609, 8.571378], [18.464742, 8.988517, 10.142157], [7.187607, 8.115018, 13.615252], [5.467659, 9.104838, 15.223562], [7.188496, 8.112332, 17.074014], [10.630329, 8.111194, 13.618893], [8.907309, 9.105428, 15.222991], [10.627395, 8.112246, 17.074246], [14.065158, 8.112781, 13.612592], [12.346919, 9.105431, 15.223487], [14.066754, 8.11228, 17.073716], [17.504979, 8.110476, 13.613272], [15.785236, 9.104539, 15.222991], [17.505671, 8.112389, 17.073945], [5.469424, 5.13398, 13.613388], [3.748901, 6.126696, 15.223946], [5.468855, 5.133826, 17.073879], [8.904493, 5.134043, 13.616334], [7.187241, 6.12705, 15.223338], [8.90797, 5.133967, 17.074027], [12.346206, 5.131516, 13.613042], [10.626751, 6.126021, 15.223297], [12.347051, 5.134138, 17.073884], [15.789396, 5.136397, 13.617044], [14.065683, 6.126823, 15.222434], [15.786135, 5.133785, 17.074084], [3.74784, 2.151888, 13.618418], [2.028598, 3.14842, 15.223164], [3.749134, 2.155706, 17.074215], [7.189052, 2.155872, 13.612864], [5.468306, 3.148205, 15.222676], [7.188314, 2.155572, 17.073744], [10.630646, 2.156073, 13.613818], [8.907301, 3.147966, 15.222798], [10.627378, 2.155345, 17.073953], [14.063415, 2.158268, 13.614991], [12.345945, 3.148433, 15.224483], [14.066896, 2.155485, 17.073986], [8.908791, 11.091488, 13.612919], [0.309372, 0.169916, 15.222347], [8.907817, 11.090604, 17.073778], [12.346293, 11.091506, 13.611947], [3.74814, 0.169096, 15.224145], [12.347147, 11.090709, 17.073921], [15.785, 11.092524, 13.620669], [7.186946, 0.170432, 15.22354], [15.786325, 11.090694, 17.074346], [19.225805, 11.087637, 13.614611], [10.627407, 0.170061, 15.223261], [19.225331, 11.090838, 17.07388]]}}, "notes_on_the_results": {"warnings": ["One barrier is too near zero for this method to settle the type of alignment."]}, "run_times": ["r²SCAN+rVV10 relaxation of a free sheet in VASP, on 10×10 k-points (3 atoms): 177 s on 16 vCPUs (AMD EPYC).", "r²SCAN and HSE06 bands of a free sheet in VASP, on 18×18 k-points, 2 runs (3 atoms): 241 to 328 s each on 16 vCPUs (AMD EPYC, Intel Xeon).", "r²SCAN bands of a free sheet with spin–orbit coupling in VASP, on 36×36 k-points, 2 runs (3 atoms): 333 to 400 s each on 16 vCPUs (AMD EPYC).", "r²SCAN+rVV10 relaxation of a free sheet in VASP, on 9×9 k-points (3 atoms): 325 s on 16 vCPUs (Intel Xeon).", "r²SCAN+rVV10 search for the stack's spacing in VASP, on 2×2 k-points (105 atoms): 1,724 s on 60 vCPUs (AMD EPYC).", "r²SCAN+rVV10 relaxation of the stack in VASP, on 2×2 k-points (105 atoms): 1,652 s on 60 vCPUs (AMD EPYC).", "r²SCAN+rVV10 energy and dipole of the stack in VASP, on 2×2 k-points (105 atoms): 3,121 s on 60 vCPUs (Intel Xeon).", "r²SCAN+rVV10 energy and dipole of the stack's lower sheet in VASP, on 2×2 k-points (57 atoms): 579 s on 60 vCPUs (AMD EPYC).", "r²SCAN+rVV10 energy and dipole of the stack's upper sheet in VASP, on 2×2 k-points (48 atoms): 383 s on 60 vCPUs (Intel Xeon)."]}